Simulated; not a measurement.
{"formula": "CrTa2O5N", "space_group": "Pc", "property": "relaxed structure and formation energy", "method": {"name": "r²SCAN+U (U = 1 eV on Cr)", "program": "dft", "known_error": "On oxides and halides with a U in our tests, it missed measured formation enthalpies by 0.03 eV per atom and volumes by 1% on average. Its competing phases and elements may have used any of our builds. Put on one zero, their energies agreed within 0.13 meV per atom in nine of ten, but about one magnetic run in fifty ended in another state."}, "notes": ["A learned potential took the relaxation's first steps, and DFT finished it. No distortion of lower symmetry was looked for, except any that an order of spins or orbitals brings, so the crystal may be unstable against one.", "The values with spin–orbit coupling rest on a further run, with no atom moved and the spins started along c. All the others leave it out.", "The hull is built from a list of measured and predicted phases of these elements, in the same method. Most of those were relaxed by a learned potential and then loosely by DFT, which in a few left the potential's cell as it was.", "The energies of the metals with a U, and of O₂, F₂ and Cl₂, each have a shift that is fitted to measured formation enthalpies.", "A label such as Ta1 counts that element's sites, in the structure's order.", "The relaxed crystal is itself among the listed phases, one from the Materials Project.", "Its gap is called direct or indirect in the zone of the magnetic cell, which is twice as large as the crystal's primitive cell and folds its bands.", "In our tests on oxides, the gap in r²SCAN with a U missed measured ones by 0.5 eV on average, and was about as often too wide as too narrow.", "r²SCAN+U can choose the wrong magnetic order, or give one to a crystal that really has none."], "structure": {"cell": {"a": 4.708, "b": 4.713, "c": 10.259, "beta": 117.1}, "sites": [["Cr", "2a", 0, 0.2506, 0], ["Ta", "2a", 0.3166, 0.2376, 0.3216], ["Ta", "2a", 0.6824, 0.2451, 0.6639], ["O", "2a", 0.0264, 0.4506, 0.8314], ["O", "2a", 0.3038, 0.0595, 0.4997], ["O", "2a", 0.3647, 0.4447, 0.1684], ["O", "2a", 0.6342, 0.0583, 0.8324], ["O", "2a", 0.6968, 0.4501, 0.5016], ["N", "2a", 0.9681, 0.0516, 0.1653]], "relaxed_in": "r²SCAN+U (U = 1 eV on Cr)", "before_relaxation": {"source": "a calculated one from the Alexandria database", "space_group": "Pc", "cell": {"a": 4.769, "b": 4.773, "c": 10.367, "beta": 117.13}, "sites": [["Cr", "2a", 0, 0.2501, 0], ["Ta", "2a", 0.3167, 0.2382, 0.3216], ["Ta", "2a", 0.6823, 0.2447, 0.664], ["O", "2a", 0.0253, 0.4506, 0.8304], ["O", "2a", 0.3055, 0.0613, 0.5002], ["O", "2a", 0.3665, 0.4448, 0.1701], ["O", "2a", 0.632, 0.0578, 0.8313], ["O", "2a", 0.6964, 0.4488, 0.5026], ["N", "2a", 0.9692, 0.0511, 0.1672]]}}, "values": {"formation_energy_eV_per_atom": -2.612, "energy_above_hull_meV_per_atom": 48, "band_gap_eV": 2.33, "gap_is_direct": true, "least_direct_gap_eV": 2.33, "density_g_per_cm3": 8.32, "volume_Å3_per_atom": 11.26, "magnetic_order": "antiferromagnetic", "kind_of_order_is_decided_in_this_method": true, "net_moment_μB_per_formula_unit": 0.0, "formation_energy_with_spin_orbit_eV_per_atom": -2.608, "band_gap_with_spin_orbit_eV": 2.33, "dimensions_of_bonding": 3, "is_polar": true, "nearest_neighbours_Å": {"Ta–N": 1.91, "Ta–O": 1.95, "Cr–N": 2.0}, "neighbours": {"Cr": "1 N at 2.00 Å and 5 O (2 at 2.01, 2 at 2.02 and 1 at 2.05 Å) [CrNO₅ octahedron, angles 81 to 99°]", "Ta1 and Ta2": "1 N at 1.91 to 1.94 Å and 5 O at 1.95 to 2.15 Å [TaNO₅ octahedron, uneven bonds, angles 77 to 101°]", "O1, O3 and O4": "2 Ta at 1.95 to 2.11 Å and 1 Cr at 2.01 to 2.02 Å", "O2 and O5": "2 Ta at 1.95 to 2.15 Å and 1 Cr at 2.01 to 2.05 Å", "N": "2 Ta at 1.91 and 1.94 Å and 1 Cr at 2.00 Å"}, "shortest_distances_of_other_pairs_Å": {"Cr–Ta": 2.94, "Ta–Ta": 3.13}, "lowest_mixture_of_other_formulas": [{"formula": "CrTaO4", "space_group": "I4_1md", "share_of_atoms": 0.667, "formation_energy_eV_per_atom": -2.875, "structure_is_from": "the Materials Project"}, {"formula": "TaON", "space_group": "P2_1/c", "share_of_atoms": 0.333, "formation_energy_eV_per_atom": -2.229, "structure_is_from": "the Materials Project"}], "energy_above_that_mixture_meV_per_atom": 48}, "notes_on_the_results": {"notes": ["Through its 5 O and 1 N, Cr shares edges with 2 Ta, and corners with 8 Ta. Through its 5 O and 1 N, each Ta shares edges with 1 Cr and 1 Ta, and corners with 4 Cr and 4 Ta (Ta–N/O–Ta 127 to 135°).", "The formation energy is relative to Cr's fitted energy, bcc Ta, O₂'s fitted energy and N₂ molecules.", "Another structure of this formula, one from the Materials Project in space group Pmn2_1, lies 6 meV per atom below the crystal. That structure has a formation energy of −2.618 eV per atom and 11.2 Å³ per atom, and is listed with 18 atoms in its primitive cell. On its own mesh of k-points, that structure's gap is 1.9 eV in r²SCAN+U (a full calculation may find another magnetic order, and a gap that differs by about 1 eV).", "Occupations of the d shells' natural orbitals, out of 1 for each spin, with U = 1 eV on Cr: Cr, majority 0.98 × 2, 0.97, 0.34, 0.28 and minority 0.26, 0.21, 0.09, 0.08 × 2."]}, "run_times": {"relaxation_and_ground_state": ["The learned potential PET-OMat, first guess at the structure, which DFT may not use (18 atoms): 10 s on 4 vCPUs (AMD EPYC).", "r²SCAN+U single point, 9 runs (18 atoms): from 17 s (36 k-points, light settings) to 38 s (48 k-points, spin-polarised) on 4 vCPUs (Intel Xeon), summing to 3.8 min.", "r²SCAN+U single point, 13 runs (spin-polarised): from 8 s (36 atoms, 20 k-points, light settings) to 32 s (36 atoms, 96 k-points) on 16 vCPUs, summing to 3.8 min.", "r²SCAN+U relaxation (18 atoms, 48 k-points, spin-polarised, 6 steps): 18 s on 16 vCPUs (Intel Xeon).", "r²SCAN+U single point with band energies, 3 runs (36 atoms, spin-polarised): from 34 s (96 k-points, bands at 5 k-points) to 68 s (96 k-points, bands at 68 k-points) on 16 vCPUs, summing to 2.3 min.", "r²SCAN+U+SOC single point with band energies (36 atoms, 24 k-points, bands at 11 k-points): 97 s on 16 vCPUs (Intel Xeon).", "Together these used 2.4 vCPU-hours."]}}